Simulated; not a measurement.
{"formula": "TlInCr2O8·2H2O", "space_group": "C2/m", "property": "spin–orbit splittings at the band edges", "method": {"name": "r²SCAN with spin–orbit coupling", "program": "dft", "known_error": "In our tests on 11 semiconductors with no atom heavier than tellurium, r²SCAN's split-off energies were typically 5% under the measured ones (in Carrier and Wei, arXiv:cond-mat/0403409), while its gaps are usually too narrow, and its spin splittings have had only one test against measurement (Sakano et al., arXiv:1205.3005)."}, "notes": ["The bands, and so the gap, were made self-consistent with spin–orbit coupling, with no atom moved.", "The crystal has an inversion, which with time reversal keeps every level twofold, so no band's spins are split.", "Coordinates of k are in the reciprocal axes of the conventional cell.", "The remaining notes are on the crystal's structure and ground state.", "The gap in r²SCAN is typically 20 to 30% too narrow, by our tests."], "structure": {"cell": {"a": 10.972, "b": 5.731, "c": 7.707, "beta": 114.21}, "sites": [["Tl", "2a", 0, 0, 0], ["In", "2c", 0, 0, 0.5], ["Cr", "4i", 0.3933, 0, 0.2094], ["O", "4i", 0.215, 0, 0.5886], ["O", "4i", 0.2699, 0, 0.2704], ["O", "4i", 0.3416, 0, 0.9812], ["O", "8j", 0.0129, 0.2606, 0.7039], ["H", "4i", 0.2582, 0, 0.5001], ["H", "4i", 0.2788, 0, 0.7215]], "relaxed_in": "r²SCAN", "starting_structure": "a calculated one from the Open Quantum Materials Database"}, "values": {"r²SCAN_gap_without_the_coupling_eV": 2.48, "r²SCAN_gap_with_the_coupling_eV": 2.45, "valence_top_at": "zone-boundary point k = (0, 0, 0.5)", "conduction_bottom_at": "Γ", "valence_spin_splitting_meV": 0, "valence_spin_splitting_coefficient_α_eV_Å": 0, "conduction_spin_splitting_meV": 0, "conduction_spin_splitting_coefficient_α_eV_Å": 0}, "ground_state": {"method": "r²SCAN", "program": "dft", "energy_above_hull_meV_per_atom": 0, "magnetic_order": "none"}, "notes_on_the_results": {"notes": ["Without the coupling, neither edge is a threefold level that lies clear of the other bands, so no split-off energy is given."]}, "run_times": {"this_property": ["r²SCAN+SOC single point with band energies (18 atoms, 48 k-points, with a search for the band edges over many further k-points): 13 s on 16 vCPUs (Intel Xeon)."]}}